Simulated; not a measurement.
{"formula": "Ga27As26N", "space_group": "P1", "property": "point defect", "of": {"defect": "interstitial H"}, "method": {"name": "HSE06 supercell at one k-point, with the atoms held where r²SCAN left them after a search in PBEsol, and corrected for its size", "program": "VASP 6.6.1, with our DFT code for the band gap and the permittivities, and pydefect 0.10.1 for the correction", "known_error": "This sort of defect wasn't checked systematically, but donors' levels deeper than 0.1 eV were 0.3 eV from measured ones on average, and anion vacancies' 0.5 eV."}, "notes": ["Charges from +1 to −1 were calculated, in a supercell of 108 atoms whose images lie 13.8 Å apart. There, at one mean-value k-point, away from Γ, VASP relaxed twelve defect structures with PBEsol, and then, with r²SCAN, the best at each charge that the defect held. A relaxation stops, often at its first step in the second functional, once it is predicted to gain under 4 meV more in the first or 8 meV in the second, and that gain is counted. One that runs out of steps may have up to 50 meV left. The size correction (after Kumagai and Oba) uses a static permittivity of 14.1.", "But for a few atoms, the crystal's cell is nearly 27 copies of a smaller one. The smaller cell's bands and phonon branches are folded into this one's zone, so a gap may be direct, or a state or mode lie at Γ, only by that folding.", "Only its likeliest places were calculated, so a lower one may have been missed. Only the nearest neighbours are listed, so longer bonds may be left out."], "values": {"host_band_gap_eV": 1.07, "stable_charges": [1, 0], "transition_levels": [{"charges": "+1/0", "above_valence_band_eV": 1.02, "below_conduction_band_eV": 0.05}]}, "structure": {"cell": {"a": 6.882, "b": 13.181, "c": 14.335, "alpha": 67.9, "beta": 85.42, "gamma": 85.01}, "sites": [["Ga", "1a", 0, 0, 0], ["Ga", "1a", 0.0177, 0.1609, 0.4059], ["Ga", "1a", 0.0405, 0.0774, 0.6989], ["Ga", "1a", 0.1148, 0.2237, 0.1156], ["Ga", "1a", 0.1475, 0.2975, 0.8168], ["Ga", "1a", 0.1812, 0.3713, 0.5194], ["Ga", "1a", 0.2198, 0.4449, 0.2231], ["Ga", "1a", 0.2599, 0.5225, 0.9256], ["Ga", "1a", 0.2938, 0.5942, 0.6295], ["Ga", "1a", 0.3386, 0.6636, 0.334], ["Ga", "1a", 0.3704, 0.7435, 0.0373], ["Ga", "1a", 0.4067, 0.8224, 0.7366], ["Ga", "1a", 0.4372, 0.8952, 0.4421], ["Ga", "1a", 0.482, 0.9686, 0.1477], ["Ga", "1a", 0.5194, 0.041, 0.8449], ["Ga", "1a", 0.573, 0.1292, 0.5289], ["Ga", "1a", 0.605, 0.1901, 0.2831], ["Ga", "1a", 0.6293, 0.2587, 0.9705], ["Ga", "1a", 0.6667, 0.3339, 0.6692], ["Ga", "1a", 0.7044, 0.3786, 0.3759], ["Ga", "1a", 0.7416, 0.4822, 0.0754], ["Ga", "1a", 0.7755, 0.5571, 0.7779], ["Ga", "1a", 0.8087, 0.6281, 0.4793], ["Ga", "1a", 0.8485, 0.6998, 0.1887], ["Ga", "1a", 0.8888, 0.7797, 0.8882], ["Ga", "1a", 0.9213, 0.8525, 0.5898], ["Ga", "1a", 0.9612, 0.9253, 0.2972], ["As", "1a", 0.0252, 0.804, 0.0298], ["As", "1a", 0.0615, 0.8817, 0.7291], ["As", "1a", 0.0897, 0.9627, 0.4333], ["As", "1a", 0.1371, 0.0294, 0.1391], ["As", "1a", 0.1745, 0.1032, 0.8408], ["As", "1a", 0.2103, 0.1797, 0.5378], ["As", "1a", 0.2466, 0.2488, 0.259], ["As", "1a", 0.2868, 0.3262, 0.9562], ["As", "1a", 0.3226, 0.3991, 0.6586], ["As", "1a", 0.368, 0.4664, 0.363], ["As", "1a", 0.3983, 0.5482, 0.066], ["As", "1a", 0.4342, 0.6257, 0.7666], ["As", "1a", 0.4671, 0.6983, 0.4716], ["As", "1a", 0.5096, 0.7718, 0.1768], ["As", "1a", 0.5456, 0.8452, 0.8783], ["As", "1a", 0.5833, 0.927, 0.577], ["As", "1a", 0.6216, 0.9983, 0.2883], ["As", "1a", 0.6572, 0.0671, 0.9875], ["As", "1a", 0.6947, 0.1435, 0.6832], ["As", "1a", 0.7669, 0.2855, 0.1136], ["As", "1a", 0.8032, 0.3612, 0.8104], ["As", "1a", 0.836, 0.4308, 0.5079], ["As", "1a", 0.8742, 0.5021, 0.2193], ["As", "1a", 0.9155, 0.5848, 0.917], ["As", "1a", 0.9494, 0.6567, 0.6188], ["As", "1a", 0.9932, 0.7295, 0.3248], ["N", "1a", 0.7264, 0.2146, 0.3984]], "relaxed_in": "r²SCAN", "starting_structure": "a calculated one from the Open Quantum Materials Database"}, "ground_state": {"method": "r²SCAN", "program": "our DFT code", "energy_above_hull_meV_per_atom": 28, "magnetic_order": "none"}, "notes_on_the_results": {"notes": ["VASP then ran HSE06 on four of the defect's structures and on the perfect cell, with the atoms held. Those are the states that were stable in r²SCAN or might become so, and the hybrid hasn't tested any other charge. The valence-band top is the perfect cell's highest level, moved by r²SCAN's step from its k-point to the true top, and the gap of 1.1 eV is HSE06's by our DFT code.", "As the Fermi level rises through the gap, the defect's charge goes from +1 to 0. (+1/0) lies 1.02 eV above the valence-band top and 0.05 eV below the conduction-band bottom. No negative state was found to be stable in the gap (though the crossing (0/−1) lies only 0.43 eV inside the conduction band).", "Counting from the valence-band top, the study from r²SCAN's energies, in the same gap, has (+1/0) at 0.86 eV.", "At a charge of +1, it has 1 N at 1.03 Å, and one Ga atom has moved 1.0 Å away from it. At a charge of 0, with one unpaired electron and 46% of the atoms' spin on one Ga, it has 1 N at 1.05 Å.", "The remaining notes are on the crystal's structure and ground state.", "At its size, the gap in r²SCAN is typically 20 to 40% too narrow, by our tests, and can be under half the real one."]}, "run_times": {"this_property": ["Our DFT code, r²SCAN single point (54 atoms, 12 k-points): 3.2 min on 4 vCPUs (Intel Xeon Platinum 8375C).", "Our DFT code, HSE06 single point (54 atoms, 4 k-points): 11 min on 32 vCPUs (AMD EPYC).", "Our DFT code, r²SCAN single point with band energies (54 atoms, 20 k-points, bands at 4 k-points): 61 s on 16 vCPUs (AMD EPYC).", "Our DFT code, r²SCAN DFPT Γ-point phonons, permittivity and Born charges with their ground state (54 atoms, 36 k-points, further k-points of its own for the field's response): 2.4 h on 16 vCPUs (AMD EPYC).", "pydefect, finite-size charge corrections, 19 runs: 2 to 7 s each on 4 vCPUs, summing to 59 s.", "Its runs, timed or not, include those on the perfect crystal, and the semilocal search for the defect's structures."]}}